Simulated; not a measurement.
{"formula": "BiFeO3", "space_group": "Pm", "property": "refractive index and optical absorption", "method": {"name": "r²SCAN+U by independent particles, moved to HSE06's gap, without excitons, local fields, phonons or spin–orbit coupling", "program": "dft", "known_error": "We have no test on magnets, and in our tests on 54 other crystals with direct gaps over 1.2 eV, it missed the refractive index measured below the gap by 3% on average."}, "notes": ["In a magnet one shift for all transitions is crude, and those within an ion's own shell, which colour many such crystals, are missing. If p, d or f levels of Bi form a band edge, spin–orbit coupling mixes them, which can brighten a weak or forbidden transition, though not one that parity forbids, and can shrink the spread between polarisations.", "Spin–orbit coupling, which is left out, narrows the band gap by an estimated 0.27 eV, and may move the onsets by as much.", "The onsets share the error of HSE06's gap. In our tests on 44 magnetic insulators of 3d metals, HSE06 missed the measured gap, mostly an edge of absorption, by 0.7 eV on average, and was usually too wide.", "The remaining notes are on the crystal's structure and ground state.", "In our tests on oxides, the gap in r²SCAN with a U missed measured ones by 0.5 eV on average, and was about as often too wide as too narrow.", "With spin–orbit coupling a gap in r²SCAN+U is usually too narrow, so it needn't be nearer the real one than the gap without.", "r²SCAN+U can choose the wrong magnetic order, or give one to a crystal that really has none."], "caution": "Some of these results are doubtful; see the notes after them.", "values": {"refractive_index_at_long_wavelengths": 2.33, "electronic_permittivity": 5.44, "refractive_index_at_589_nm": 2.44, "refractive_index_at_589_nm_by_polarisation": {"at 37° from c": 2.34, "along b": 2.48, "at 41° from a": 2.5}, "birefringence_at_long_wavelengths": 0.133, "birefringence_at_589_nm": 0.164, "abbe_number": 16, "onset_of_direct_absorption_at_1_per_μm_eV": 3.66, "onset_above_band_gap_eV": 0.57, "onset_of_direct_absorption_at_10_per_μm_eV": 3.93, "direct_absorption_at_589_nm_per_μm": 0, "efficiency_of_an_ideal_solar_cell_0.5_μm_thick_by_direct_absorption_percent": 0.6}, "measured": ["Measured on BiFeO3 (R3c): refractive index 3.22 (at 600 nm, 298 K, polycrystalline film, graded-index model, spectroscopic ellipsometry).", "Measured on BiFeO3 (rhombohedral 3m perovskite, R3c): refractive index 2.836 (film, 47 nm, at 800 nm, in the basal plane, spectroscopic ellipsometry).", "Measured on BiFeO3 (R3c): refractive index 2.6 (film, at 635 nm, transmission).", "Measured on BiFeO3 (R3c): refractive index 2.91 (at 1550 nm, 298 K, polycrystalline film, graded-index model, spectroscopic ellipsometry).", "Measured on FeBiO3 (R3c): size of the birefringence 0.34 (at 550 nm, optically negative, 297 K, retardation measured on an oblique cut)."], "structure": {"cell": {"a": 3.835, "b": 3.688, "c": 4.805, "beta": 93.86}, "sites": [["Bi", "1a", 0, 0, 0], ["Fe", "1b", 0.4257, 0.5, 0.5738], ["O", "1a", 0.4217, 0, 0.7187], ["O", "1b", 0.3695, 0.5, 0.1885], ["O", "1b", 0.9283, 0.5, 0.7025]], "relaxed_in": "r²SCAN+U (U = 2.5 eV on Fe)", "starting_structure": "a calculated one from the Alexandria database"}, "ground_state": {"method": "r²SCAN+U", "program": "dft", "energy_above_hull_meV_per_atom": 9, "magnetic_order": "antiferromagnetic"}, "notes_on_the_results": {"notes": ["Every transition is moved up by 0.84 eV, which makes the least direct gap 3.50 eV, as in HSE06. The band gap in HSE06 is 3.08 eV, and without phonons nothing is absorbed between the two.", "The transition across r²SCAN+U's least direct gap is weak: its Kane energy 2|p|²/m is 0.07 eV, as a mean over polarisations. The first transition at that point whose mean Kane energy is 1 eV or more lies 0.99 eV higher.", "Some polarisation reaches 1 per μm at 3.64 eV, and at 3.74 eV all of them do, a spread of 0.10 eV.", "Up to 10 eV, the mean ε₂, smoothed, has peaks of 7.3 at 6.7 eV and 8.8 at 7.7 eV.", "Sunlight (AM1.5G) offers 1.4 mA/cm² above the band gap of 3.08 eV, of which a film 500 nm thick on a mirror, with no reflection at its front, absorbs 0.2. With only the radiative loss of a perfect absorber with that gap, a film's efficiency would be 0.6%. That counts only direct absorption. With so indirect a gap a real film also absorbs with a phonon's help, as silicon does, and could be far more efficient.", "The remaining notes are on the crystal's structure and ground state.", "Another structure of this formula, a measured one (COD 2102909) in space group R3c, lies 5 meV per atom below the crystal."]}, "run_times": {"this_property": ["HSE06 single point with band energies (10 atoms, 54 k-points, bands at 2 k-points, spin-polarised): 2.0 min on 16 vCPUs (AMD EPYC).", "r²SCAN+U single point with independent-particle optics, 2 runs (10 atoms, 288 k-points, spin-polarised): 26 s (1 k-point for the optics, 27 empty bands) and 4.3 min (40 empty bands) on 16 vCPUs.", "Together these used 1.8 vCPU-hours."]}}